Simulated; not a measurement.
{"formula": "BaZrS3", "space_group": "Pnma", "property": "relaxed structure and ground state", "method": {"name": "PBE", "program": "dft", "in_general": "The crystal is relaxed with density functional theory in a plane-wave PAW code, using PBE, a GGA functional, with spin. DFT starts from a learned potential's guess (PET-MAD or PET-OMat) where that lies near the starting structure, and from the starting structure too where the guess goes far. A few collinear magnetic orders are tried wherever a moment survives, and the relaxation keeps the starting symmetry unless such an order lowers it. All this is at 0 K, for perfectly ordered crystals, without zero-point energy, spin–orbit coupling, a Hubbard U or long-range dispersion forces."}, "values": {"volume_Å3_per_atom": 25.26, "density_g_per_cm3": 4.27, "formation_energy_eV_per_atom": -1.862, "band_gap_eV": 1.06, "least_direct_gap_eV": 1.06, "magnetic_order": "none"}, "structure": {"cell": {"a": 7.162, "b": 10.032, "c": 7.03}, "sites": [["Ba", "4c", 0.0512, 0.25, 0.4888], ["Zr", "4a", 0, 0, 0], ["S", "4c", 0.493, 0.25, 0.5649], ["S", "8d", 0.2103, 0.5341, 0.7101]], "relaxed_in": "PBE", "starting_structure": "a calculated one from the Materials Project", "before_relaxation": {"space_group": "Pnma", "cell": {"a": 7.134, "b": 10.042, "c": 7.064}, "sites": [["Ba", "4c", 0.043, 0.25, 0.4912], ["Zr", "4a", 0, 0, 0], ["S", "4c", 0.4942, 0.25, 0.5609], ["S", "8d", 0.2133, 0.5318, 0.7134]]}}, "notes_on_the_results": {"notes": ["Relaxed BaZrS₃: space group Pnma, 20 atoms in the primitive cell, 25.26 Å³ per atom, 4.27 g/cm³", "Neighbours: Ba has 10 S (8 at 3.17 to 3.44 and 2 at 3.91 to 4.03 Å) [2 more S at 4.31 Å]. Zr has 6 S (2 at 2.55, 2 at 2.56 and 2 at 2.57 Å) [ZrS₆ octahedron]. S1 has 2 Zr at 2.55 Å (159° apart) and 4 Ba (2 at 3.17 to 3.21 and 2 at 3.91 to 4.03 Å). S2 has 2 Zr at 2.56 and 2.57 Å (156° apart) and 3 Ba (1 at 3.19, 1 at 3.38 and 1 at 3.44 Å).", "Formation energy: −1.862 eV per atom, from bcc Ba (space group Im-3m), hcp Zr (space group P6_3/mmc) and orthorhombic S₈ (space group Fddd).", "Magnetism: no moments survive from a start with parallel spins.", "Band gap (PBE): 1.06 eV, direct, at Γ."]}, "run_times": {"this_calculation": ["PBE single point, 2 runs (20 atoms): 29 s (24 k-points, spin-polarised) and 48 s (72 k-points) on 4 vCPUs (Intel Xeon).", "PBE relaxation (20 atoms, 24 k-points, 4 steps): 30 s on 4 vCPUs (Intel Xeon).", "PBE single point with band energies (20 atoms, 24 k-points, bands at 42 k-points): 23 s on 16 vCPUs (Intel Xeon).", "PBE single point with band energies (20 atoms, 24 k-points, bands at 18 k-points): 24 s on 4 vCPUs (Intel Xeon).", "Together these used 15 vCPU-minutes."]}}